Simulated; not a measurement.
{"material": "amorphous LaAlO₃", "defect": "Zn in place of Al", "method": "These results are calculated by density functional theory, in the hybrid HSE06 unless a key names another functional. The film is modelled by 6 periodic cells, with no surface, which were chosen from 8 for a low energy and a wide gap. First the learned potential PET-MAD-S 1.6 quenched them from the melt at about 60 K/ps, with springs to keep hot anions from pairing. r²SCAN then aged each by keeping whichever of over 100 local disturbances lowered it, and r²SCAN+rVV10 relaxed it to zero stress. Plain r²SCAN then relaxed its atoms once more. Each site is a random Al atom of a cell. The film only relaxes about the defect, and isn't melted or annealed with it, so an impurity that was there during growth may be bonded otherwise. Our plane-wave PAW DFT code relaxed each charge at fixed volume and spin, first in r²SCAN (500 eV) from distorted starts and from the neighbouring charges' structures, and then in HSE06 (450 eV) from the best of those, at the k-point (¼, ¼, ¼), with Γ too for the band edges. Spin–orbit coupling and zero-point motion are left out. Charged cells have Kumagai and Oba's correction, and vertical levels that of Gake et al., both in our own code, with the film's dielectric constants from perturbation theory in r²SCAN, at Γ in one to three of its cells.", "known_error": "In our tests, mostly on vacancies, H and main-group guests in oxides and nitrides, a site's thermodynamic level in HSE06 moved by 0.05 eV in VASP at the same structures (root mean square), by 0.2 in a cell four times as large, and by 0.2 with 60% more starts, which moved a mean of six sites by 0.1. Most hardly moved, and a few by 1 eV or more. Those starts moved HSE06's vertical levels by 0.4 eV, and formation energies in both HSE06 and r²SCAN by 0.2, apart from two sites in Si₃N₄. Where we compared them, HSE06's gaps of such cells lay from about 1.5 eV under measured ones (SiO₂ and AlN) to about 1 over (Nb₂O₅), so whether a level near an edge is in a real film's gap isn't settled.", "check_against_measurements": "In HSE06, eleven vertical levels in amorphous oxides were 0.9 eV from measured absorption, photoemission and detrapping energies (root mean square), which misses our bar of 0.6, though an absorption also has the attraction that these leave out. The error in a change was 1.2 eV, against 2.1 for predicting none. HSE06's thermodynamic levels in two silicate glasses failed against redox potentials in melts: under 80% of pairs were in order, and changes were worse than predicting none. A melt compensates each charge and these cells don't, and the errors follow the defect's charge, by about 1 eV for each unit.", "definitions": "A level is the Fermi level at which two relaxed charges are equal in energy, whatever barrier lies between them. A vertical level keeps the atoms of its first charge, and has no attraction between electron and hole. Each method's edges are its own highest filled and lowest empty levels of the same cell with nothing added. They can be tail states, and they and the film's own traps can lie on the miscoordinated atoms that a fast quench leaves. U is the level at which a charge gains an electron less that at which it loses one. It is given only at sites where every carrier is on or beside the defect, and the spin on the Zn changes in both steps with no bond between anions made or broken, so its mean needn't be the difference of the mean levels. A carrier counts as spread if under about half of it lies in a sphere of 15 atoms' volume. So small a cell can't hold a shallow, hydrogen-like state. A state with no unpaired electron is spin-restricted. Each method has its own state of each charge, which is the lowest that it found, except that one with a spread carrier has to be 0.7 eV lower to count, and one with a carrier trapped elsewhere 0.5 eV. Charges that weren't tried can be lower, as the film itself can trap further carriers. A bond is any contact within 0.45 Å of the covalent radii's sum that no third atom bridges at over 80°. Formation energies have the Fermi level at the method's own valence edge, and exchange atoms with hcp Zn and fcc Al. They leave out what the glass itself gained, where undoing the defect shows a gain. If the Zn held all the change, its formal valence would be the charge plus 3.", "charges_tried": ["0", "−1"], "sites": 6, "levels": [{"charges": "0/−1", "above_valence_edge_in_hse06_ev": {"mean": 0.99, "standard_deviation": 0.12, "sites": 6}, "below_conduction_edge_in_hse06_ev": {"mean": 4.28, "standard_deviation": 0.18, "sites": 6}, "above_valence_edge_by_site_in_hse06_ev": [1.01, 0.96, 0.85, 0.89, 1.16, 1.07], "above_valence_edge_where_all_carriers_are_on_or_beside_the_defect_in_hse06_ev": {"mean": 0.97, "standard_deviation": 0.14, "sites": 4}, "above_valence_edge_in_r2scan_ev": {"mean": 0.35, "standard_deviation": 0.08, "sites": 6}, "notes_on_hse06": ["At 4 of the 6 sites the spin changes on the atoms beside the Zn, and hardly on the Zn itself.", "At 2 of the 6 sites a carrier lies mainly on the film's atoms beyond the defect's first neighbours at charge 0, in a trap that the film has anyway or that the defect made."]}], "vertical_levels": [{"from_charge": "0", "to_charge": "−1", "above_valence_edge_in_hse06_ev": {"mean": 2.59, "standard_deviation": 0.38, "sites": 4}, "below_conduction_edge_in_hse06_ev": {"mean": 2.7, "standard_deviation": 0.44, "sites": 4}, "above_valence_edge_by_site_in_hse06_ev": [null, 2.28, 2.41, 2.54, 3.15, null], "notes_on_hse06": ["At 2 of the 6 sites there is no value, as a carrier lay away from the defect, the orbital nearest the gap wasn't the defect's, the changed state wasn't found on it, or a calculation failed. The mean leaves such sites out."]}, {"from_charge": "−1", "to_charge": "0", "above_valence_edge_in_hse06_ev": {"mean": 0.0, "sites": 1}, "below_conduction_edge_in_hse06_ev": {"mean": 5.29, "sites": 1}, "above_valence_edge_by_site_in_hse06_ev": [null, 0.0, null, null, null, null], "notes_on_hse06": ["At 5 of the 6 sites there is no value, as a carrier lay away from the defect, the orbital nearest the gap wasn't the defect's, the changed state wasn't found on it, or a calculation failed. The mean leaves such sites out."]}], "states_in_hse06": [{"charge": "0", "sites_by_where_its_carriers_lie": {"on or beside the defect": 4, "some trapped elsewhere in the film": 2}, "sites_where_it_is_the_lowest_of_the_charges_tried_somewhere_in_the_gap": 6, "sites_by_unpaired_electrons": {"1": 6}, "sites_by_element_with_most_spin": {"O": 6}, "the_guests_spin_and_bonds_are_of": "the 4 of these sites with no carrier elsewhere", "spin_on_the_added_Zn_where_the_state_has_unpaired_electrons": {"mean": 0.01, "standard_deviation": 0.01, "sites": 4}, "bonds_of_the_added_Zn": {"O": {"mean_number": 4.0, "mean_length_angstrom": 1.94}}, "formation_energy_in_r2scan_ev": {"mean": 6.0, "standard_deviation": 0.2, "sites": 6}}, {"charge": "−1", "sites_where_it_is_the_lowest_of_the_charges_tried_somewhere_in_the_gap": 6, "sites_by_unpaired_electrons": {"0": 6}, "bonds_of_the_added_Zn": {"O": {"mean_number": 4.0, "mean_length_angstrom": 1.95}}, "formation_energy_in_r2scan_ev": {"mean": 6.35, "standard_deviation": 0.2, "sites": 6}}], "film": {"cells": 6, "atoms_in_a_cell": {"Al": 21, "La": 21, "O": 63}, "atoms_of_all_its_cells_by_number_of_bonds_in_r2scan": {"Al": {"4": 109, "5": 17}, "La": {"5": 3, "6": 33, "7": 62, "8": 23, "9": 5}, "O": {"3": 127, "4": 239, "5": 12}}, "density_in_r2scan_rvv10_g_per_cm3": 4.96, "static_dielectric_constant_in_r2scan": 16.1, "electronic_dielectric_constant_in_r2scan": 3.51, "gap_in_hse06_ev": 5.27, "gap_in_r2scan_ev": 4.18, "cells_found_to_trap_one_hole_stably_with_nothing_added_in_hse06": "6 of 6", "level_of_that_hole_above_valence_edge_in_hse06_ev": {"mean": 0.91, "standard_deviation": 0.12, "sites": 6}, "cells_found_to_trap_one_electron_stably_with_nothing_added_in_hse06": "6 of 6", "level_of_that_electron_above_valence_edge_in_hse06_ev": {"mean": 4.81, "standard_deviation": 0.15, "sites": 6}}, "run_times": ["a batch of r²SCAN relaxations in our DFT code, 49 runs (105 atoms): 17 to 735 s each on 16 vCPUs (AMD EPYC).", "a batch of r²SCAN single points in our DFT code, 6 runs (105 atoms): 11 to 14 s each on 16 vCPUs (AMD EPYC).", "a batch of HSE06 relaxations in our DFT code, 24 runs (105 atoms): 83 to 2,545 s each on 16 vCPUs (AMD EPYC).", "a batch of HSE06 single points in our DFT code, 10 runs (105 atoms): 31 to 488 s each on 16 vCPUs (AMD EPYC)."]}